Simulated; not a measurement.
{"what": "The least recoil energy that knocks O off a surface, as in sputtering and in the ion step of plasma atomic layer etching", "surface": "bare cubic TaN(100), then modified (added O: 6 in the cell, or 7.8 per nm²)", "kick": "It's given to the O atom, along the outward normal.", "series": "Other records change the material, its ending, the modifier, its coverage, the kicked atoms or the angle.", "method": "Born–Oppenheimer molecular dynamics in plane-wave PAW DFT, with r²SCAN in VASP, a cutoff of 400 eV and no dipole correction. It has a shifted 2×2 mesh, Gaussian smearing of 0.2 eV, whose free energy it follows, and the PAW files N, O and Ta_pv.", "search": "The kicked atoms are given one common velocity, and the rest start still, at 0 K. Velocity Verlet moves them on VASP's forces, with no thermostat and a time step that keeps each move under about 0.1 Å. As bonds stretch, the electrons are solved again from spin-polarised starts, and a lower state is taken. A trial near the threshold then goes back to about where that state became the lower. The energy that it still gains is added to the outward motion of the kicked atoms and their ligands. A trial ends once the leading atom has turned back, or has come clear, with whatever it carries, by 2.5 Å more than the covalent radii's sum and at least 4 Å, or by 0.8 Å less once it's over the whole slab and pulled by under 0.2 eV/Å. One that does neither in 1.6 ps or 700 steps, or that nears the slab's next image, counts as not leaving. One that is clear counts as leaving if it has energy to spare. That is its kinetic energy along the normal, less the binding that remains and the numerical drift of the total energy, of which a hot molecule, or one with atoms that weren't kicked, is charged only its rise's share. The binding comes from the slab and the fragment calculated apart, each neutral and as it stands. Kicks are tried until one that takes it off and one that doesn't lie within 6%. That assumes that a stronger kick never does less, which can fail where the atom runs into others or can take them with it. Where that seemed likely, a weaker kick was tried too.", "limits": "This is one site and one direction, and counts only the first flight. What leaves is taken to be neutral, and the electrons stay in their lowest state that was found. Their total spin is free to change, which a real flight may be too quick for, and would then cost more. There are no vibrations, which would spread the threshold, and no spin–orbit coupling, which would lower it for a heavy open-shell atom. It isn't the ion energy at which sputtering begins, since an ion passes on only part of its energy, and that has to be turned outwards.", "check_against_measurements": "Three thresholds in r²SCAN were checked against electron-beam damage. A threshold's largest part is the energy to free an atom, which was checked by 24 elements' cohesive energies, without zero-point or spin–orbit terms. In r²SCAN those are a mean of 0.36 eV (6%) off, and the differences between elements 0.51 eV (25%), of which 94% have the right sign. The three thresholds meet the marks that were set beforehand, and those differences miss theirs, of 20%. Neither check has a surface of this sort, so it's unchecked.", "slab": "Ta₃₂N₃₂O₆, over 77 Å². The slab was cut from the bulk crystal, with 4 atomic layers. The lowest 2 are held at the bulk's places. The modified layer is the lowest, in r²SCAN+rVV10 in our DFT code, of those that learned potentials proposed after 5,606 trial structures. A plasma leaves a layer that is less ordered, and often thicker. A search found a rearranged form of the unmodified surface that r²SCAN+rVV10 puts 0.93 eV a cell lower, which wasn't used. Its lattice is r²SCAN+rVV10's, from our DFT code. Its free atoms were relaxed in r²SCAN in VASP, to a largest force of 0.04 eV/Å.", "threshold_in_r²SCAN": {"eV": 10.5, "between_eV": [10.52, 11.1], "found": "where the spare energy vanishes, by interpolation", "the_O_leaves_just_above_it_as": "O", "ratio_to_the_frozen_removal_energy": 1.11}, "doubts": ["Some of these results are doubtful; see the notes after them."], "the_kicked_atoms": {"about": "In r²SCAN, before the kick. Bonds are judged by distance, up to 1.25 times the covalent radii's sum, but none is counted between a compound's cations, and only one for an H on a non-metal. Bader's charges scatter by about 0.1 e between like atoms.", "kicked_mass_Da": 16.0, "depth_of_the_O_under_the_highest_atom_Å": 0.0, "bonds_to_the_rest_Å": {"O–Ta": [1.91, 1.97]}, "Bader_charges_e": {"the_kicked_O": -1.18, "mean_of_the_atoms_that_hold_it": {"Ta": 2.58}}, "the_slab's_moment_μB": 3.46}, "frozen_removal_energy": {"about": "The energy to take the kicked atoms far away with every atom frozen, theirs and the slab's, as single points on the r²SCAN structure. The slab and the free atoms are each neutral, and each the lowest that a few starting spins led to. The other methods start from r²SCAN's electronic states, and only rVV10 has long-range dispersion. Nothing relaxes, so it's more than a desorption energy.", "eV": {"r²SCAN": 9.46, "r²SCAN+rVV10": 9.59, "PBEsol": 9.85, "RPBE": 8.89}, "the_methods": "agree that it costs energy", "spread_eV": 0.96, "spread_%_of_r²SCAN's": 10.1, "moments_in_r²SCAN_μB": {"free O": 2, "the slab that is left": 0.09}}, "trials_in_r²SCAN": [{"kick_eV": 10.52, "outcome": "O comes clear, but would fall back", "after_fs": 91, "steps_calculated": 53, "highest_rise_Å": 4.22, "kinetic_energy_along_the_normal_eV": 0.46, "binding_that_remains_eV": 0.45, "spare_eV": -0.04, "drift_of_the_total_energy_%_of_the_kick": 0.4}, {"kick_eV": 11.1, "outcome": "O leaves", "after_fs": 67, "steps_calculated": 47, "highest_rise_Å": 3.99, "kinetic_energy_along_the_normal_eV": 1.21, "binding_that_remains_eV": 0.53, "spare_eV": 0.69, "drift_of_the_total_energy_%_of_the_kick": -0.2}, {"kick_eV": 13.55, "outcome": "O leaves", "after_fs": 44, "steps_calculated": 43, "highest_rise_Å": 3.8, "kinetic_energy_along_the_normal_eV": 3.99, "binding_that_remains_eV": 0.48, "spare_eV": 3.6, "drift_of_the_total_energy_%_of_the_kick": -0.7}], "the_slowest_flight_that_left": {"about": "In r²SCAN, after the kick of 11.1 eV. The rise, the kinetic energy and the pull are along the normal, for the centre of mass of the kicked atoms with any ligands that hung on them, less any that have broken away. Their moment is that within the PAW spheres, which hold only part of it.", "columns": ["fs", "rise_Å", "kinetic_energy_eV", "the_cell's_potential_energy_eV", "pull_back_eV_per_Å", "moment_μB"], "rows": [[4.75, 0.54, 9.75, 1.35, 4.57, 0.0], [10.06, 1.07, 6.86, 4.16, 5.74, 0.0], [15.41, 1.51, 4.53, 6.34, 4.44, 0.45], [23.36, 2.03, 2.89, 7.78, 2.05, 0.97], [32.78, 2.54, 2.09, 8.41, 1.22, 1.12], [43.34, 3.04, 1.64, 8.82, 0.71, 1.2], [54.72, 3.52, 1.37, 9.07, 0.39, 1.25]], "hardest_pull_eV_per_Å": 5.77, "at_a_rise_of_Å": 0.98, "as_O_comes_clear": {"angle_from_the_normal_deg": 29, "kinetic_energy_of_its_sideways_motion_eV": 0.37, "kinetic_energy_of_the_slab_eV": 0.25, "largest_move_of_an_atom_of_the_slab_Å": 0.19}}, "least_energy_of_a_particle_that_could_give_the_kick": {"about": "By the kinematics of one elastic head-on collision, from the r²SCAN threshold. They hold only for one direct hit from behind the atom, as by an electron that has crossed a thin foil, and aren't thresholds for a plasma's ions.", "an_ion_eV": {"He": 16.5, "Ne": 10.7, "Ar": 12.9, "Kr": 19.6, "Xe": 27.2}, "an_electron_keV": 71.9}, "structure": {"about": "In Å, with atoms counted from 0.", "cell": [[8.774, 0.0, 0.0], [0.0, 8.774, 0.0], [0.0, 0.0, 22.9]], "symbols": ["Ta", "Ta", "Ta", "Ta", "Ta", "Ta", "Ta", "Ta", "N", "N", "N", "N", "N", "N", "N", "N", "Ta", "Ta", "Ta", "Ta", "Ta", "Ta", "Ta", "Ta", "N", "N", "N", "N", "N", "N", "N", "N", "Ta", "Ta", "N", "N", "Ta", "Ta", "N", "N", "Ta", "Ta", "N", "N", "Ta", "Ta", "N", "N", "Ta", "Ta", "N", "N", "Ta", "Ta", "N", "N", "Ta", "Ta", "N", "N", "Ta", "Ta", "N", "N", "O", "O", "O", "O", "O", "O"], "positions": [[2.194, 4.387, 2.0], [4.387, 6.581, 2.0], [2.194, 0.0, 2.0], [4.387, 2.194, 2.0], [6.581, 4.387, 2.0], [0.0, 6.581, 2.0], [6.581, 0.0, 2.0], [0.0, 2.194, 2.0], [4.387, 4.387, 2.0], [6.581, 6.581, 2.0], [4.387, 0.0, 2.0], [6.581, 2.194, 2.0], [0.0, 4.387, 2.0], [2.194, 6.581, 2.0], [0.0, 0.0, 2.0], [2.194, 2.194, 2.0], [4.387, 4.387, 4.194], [6.581, 6.581, 4.194], [4.387, 0.0, 4.194], [6.581, 2.194, 4.194], [0.0, 4.387, 4.194], [2.194, 6.581, 4.194], [0.0, 0.0, 4.194], [2.194, 2.194, 4.194], [6.581, 4.387, 4.194], [0.0, 6.581, 4.194], [6.581, 0.0, 4.194], [0.0, 2.194, 4.194], [2.194, 4.387, 4.194], [4.387, 6.581, 4.194], [2.194, 0.0, 4.194], [4.387, 2.194, 4.194], [6.616, 4.274, 6.541], [-0.035, 6.694, 6.541], [0.074, 4.475, 6.331], [2.118, 6.476, 6.459], [0.003, 4.324, 8.476], [0.072, 6.648, 10.463], [2.18, 4.335, 8.686], [4.401, 6.633, 8.686], [8.696, 2.254, 6.551], [2.312, 4.35, 6.479], [2.181, 2.072, 6.365], [4.463, 4.492, 6.459], [2.219, 2.163, 8.387], [3.29, 5.484, 9.783], [4.253, 2.07, 8.513], [6.541, 4.385, 8.588], [4.269, 6.618, 6.479], [-2.116, 8.714, 6.551], [-2.267, 6.493, 6.331], [0.026, 8.847, 6.445], [-2.196, 6.644, 8.476], [-1.097, 9.871, 9.86], [0.04, 6.583, 8.588], [2.327, 8.899, 8.512], [10.931, -0.178, 6.507], [4.424, 2.372, 6.507], [4.4, 0.122, 6.365], [6.555, 2.121, 6.445], [4.362, 0.031, 8.387], [6.509, 4.32, 10.463], [6.519, 0.021, 8.757], [8.836, 2.173, 8.757], [6.792, 6.358, 10.639], [-0.165, 8.556, 10.879], [8.563, 4.61, 10.639], [1.996, 6.408, 10.828], [-2.029, 11.186, 10.879], [4.585, 4.56, 10.828]], "held_atoms": [0, 1, 2, 3, 4, 5, 6, 7, 8, 9, 10, 11, 12, 13, 14, 15, 16, 17, 18, 19, 20, 21, 22, 23, 24, 25, 26, 27, 28, 29, 30, 31], "kicked_atoms": [65], "direction_of_the_kick": [0, 0, 1], "moves_of_over_0.2_Å_by_the_end_of_the_trial_at_11.1_eV": {"O 65": [-0.31, -0.94, 3.99]}}, "notes_on_the_results": {"doubts": ["r²SCAN gives this metal's slab magnetic moments, which the real one probably lacks."]}, "run_times": ["r²SCAN relaxation in VASP (70 atoms): 2,686 s on 32 vCPUs (AMD EPYC).", "single point in VASP (r²SCAN), 7 runs (69 to 70 atoms): 421 to 2,995 s each on 32 vCPUs (AMD EPYC, Intel Xeon).", "single points of a free atom or molecule in VASP, in several spin states (r²SCAN) (1 atoms): 37 s on 16 vCPUs (AMD EPYC).", "a leg of a r²SCAN trajectory in VASP, 13 runs (70 atoms): 2,047 to 18,624 s each on 32 vCPUs (AMD EPYC, Intel Xeon).", "single points in VASP (r²SCAN, r²SCAN+rVV10, PBEsol, RPBE), 2 runs (69 to 70 atoms): 950 to 2,598 s each on 32 vCPUs (AMD EPYC, Intel Xeon).", "single points of a free atom or molecule in VASP, in several spin states (r²SCAN, r²SCAN+rVV10, PBEsol, RPBE) (1 atoms): 45 s on 16 vCPUs (AMD EPYC).", "r²SCAN single point in VASP, with Bader's charges by critic2 (70 atoms): 1,593 s on 32 vCPUs (AMD EPYC)."]}